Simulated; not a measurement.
{"formula": "NiPd2F8", "space_group": "C2/m", "property": "magnetic ground state among collinear orders", "method": {"name": "r²SCAN+U (U = 2.4 eV on Ni)", "program": "dft", "known_error": "On oxides and halides with a U in our tests, it told rightly whether a magnet has a net moment or is an antiferromagnet in 158 of 184, missed measured ordered moments by 0.3 μB on average, and gave an order to 10 of 11 that really have none. Its competing phases and elements may have used one too. Put on one zero, their energies agreed within 0.13 meV per atom in nine of ten, but about one magnetic run in fifty ended in another state."}, "notes": ["The moments are spins alone, and a site's is that within a sphere whose radius is about 0.4 of its atom's shortest bond."], "caution": "Some of these results are doubtful; see the notes after them.", "values": {"magnetic_order": "antiferromagnetic", "kind_of_order_is_decided_in_this_method": true, "net_moment_μB_per_formula_unit": 0.0, "site_moments_μB": {"Ni": [1.71, -1.71], "Pd": [0.53, -0.53]}, "list_of_orders": [{"order": "the ground state's order (spins opposed in all of the Ni–Ni pairs at 4.50 Å and half at 5.60 Å)", "energy_meV_per_magnetic_atom": -81}, {"order": "spins opposed in all of the Ni–Ni pairs at 4.50 Å and all at 5.60 Å", "energy_meV_per_magnetic_atom": -81}, {"order": "spins opposed in all of the Ni–Ni pairs at 4.50 Å and none at 5.60 Å", "energy_meV_per_magnetic_atom": -80}, {"order": "spins opposed in none of the Ni–Ni pairs at 4.50 Å and half at 5.60 Å (no moment on Pd)", "energy_meV_per_magnetic_atom": -2.4}, {"order": "parallel spins (0.2 μB on Pd)", "energy_meV_per_magnetic_atom": 0}]}, "structure": {"cell": {"a": 9.021, "b": 6.589, "c": 4.544, "beta": 93.46}, "sites": [["Ni", "2a", 0, 0, 0], ["Pd", "4i", 0.375, 0, 0.7515], ["F", "4i", 0.1608, 0, 0.7329], ["F", "4i", 0.4037, 0, 0.2492], ["F", "8j", 0.1205, 0.2059, 0.2384]], "relaxed_in": "r²SCAN+U (U = 2.4 eV on Ni)", "starting_structure": "a calculated one from the Alexandria database"}, "ground_state": {"method": "r²SCAN+U", "program": "dft", "energy_above_hull_meV_per_atom": 76}, "notes_on_the_results": {"notes": ["By their coarse meshes of k-points, the list's energies can be several meV off.", "Spins are opposed in all of the Pd–Pd pairs at 3.09 Å and in none at 3.31 Å. The pairs that F bridges at over 140° are Pd–F–Pd at 4.54 Å (167°), all opposed.", "This is the lowest state found from 15 collinear starts. The list's distances and energies, per Ni or Pd atom, are from rougher runs with fewer k-points, on the structure relaxed from parallel spins. With the two compared states relaxed and with the full k-points, this state lies 86 meV per Ni or Pd atom below parallel spins. The list leaves out further states, from −2.0 up. In the list, the states at −2.4 and 0 are metals.", "The crystal has moments on Pd, which has no U, and in our tests on such compounds the gap in r²SCAN+U was typically a third of HSE06's."]}}